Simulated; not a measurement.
{"material": "amorphous Bi₂₂Ta₁₇Te₆₁ oxide", "family": "optical oxide films and glasses", "design": {"base": "Te", "second": "Bi", "second_percent": 22, "third": "Ta", "third_percent": 17, "fourth": null, "fourth_percent": 0}, "nominal_atomic_percent": {"Bi": 7.39, "O": 66.39, "Ta": 5.71, "Te": 20.5}, "method": "One cell of this glass, which learned potentials quenched from the melt and DFT then relaxed. One cell's values scatter about the glass's. Springs kept the hot anions from pairing. So fast a quench leaves more disorder than a real glass has, and the composition may really crystallise or unmix. VASP then calculated the cells in r²SCAN+rVV10 at one k-point, without spin. A cell counts as relaxed if no force is over 0.15 eV/Å. A learned potential proposes how the ions follow a strain or a field, and directions in which it slides are pinned. That can leave one cell's modulus a fifth too high. The moduli are Voigt's averages, an upper bound. Neighbours are counted within 1.32 times the cation's usual distance to its three nearest anions, and their means are over the cations. The mean bond length averages each kind of bond's median. The formation energy is from the elements' crystals and molecules, whose runs had their own cutoff and k-meshes, with no correction. The electrons' responses are plain r²SCAN's. ε∞ and the Born charges are from our DFT code, by perturbation theory on a 3×3×3 mesh, and the ions' part of κ from its r²SCAN+rVV10 forces at one k-point. For the charges and the ions' part, our DFT code first relaxed each cell's atoms and volume again, in r²SCAN+rVV10. ε∞, the other values and any relaxed structure shown are of the cells as VASP had relaxed them. The spectrum is VASP's, of independent electrons on a 2×2×2 mesh, with the empty bands raised by HSE06's shift. Tauc's line is fitted where α is 30,000 to 200,000 per cm, and no gap is given where it ends well below the cells' lowest transitions. The index is at 633 nm, from our DFT code's ε∞, with that spectrum's dispersion.", "check_against_measurements": {"summary": "Against measurements on dense films and bulk glasses of oxides and oxynitrides, this method's mean error, and its root-mean-square error in a change, were: density 1% low and 5% (45 cases); Young's modulus 18% low and 21% (29 cases); index 1% high and 3% (34 cases); dielectric constant κ 3% low and 37% (76 cases); Tauc gap 13% low and 23% (31 cases, and 1 with no value). Over amorphous materials of all sorts, they were 1% high and 2% for 50 bond lengths, and 1% high and 13% for 53 coordination numbers. No formation energy or thermal conductivity was compared. Those cases had ε∞, the Born charges and the forces from VASP, so the index and κ with our DFT code's haven't been compared with measurements.", "properties": {"density": {"bar": "met", "least_change_taken_as_resolved": "12%"}, "Young's modulus": {"bar": "missed, with an error in a change of 21% (23% among films), against a bar of 11% and 64% for predicting no change", "least_change_taken_as_resolved": "26%"}, "refractive index": {"bar": "missed, with an error in a change of 4.1% among films, against a bar of 3.5% and 19% for predicting no change", "least_change_taken_as_resolved": "7%"}, "dielectric constant κ": {"bar": "missed, with an error in a change of 37% (45% among films), against a bar of 15% and 90% for predicting no change", "least_change_taken_as_resolved": "57%"}, "Tauc gap": {"bar": "missed, with an error in a change of 23%, against a bar of 9% and 39% for predicting no change", "least_change_taken_as_resolved": "26%"}, "mean bond length": {"bar": "missed, with an error in a change of 2.7% among films, against a bar of 2% and 22% for predicting no change", "least_change_taken_as_resolved": "4%"}, "mean coordination number": {"bar": "missed, with an error in a change of 13% (15% among films), against a bar of 10% and 69% for predicting no change", "least_change_taken_as_resolved": "17%"}}}, "atoms_in_the_cell": {"Bi": 8, "O": 67, "Ta": 6, "Te": 20}, "density_g_per_cm3": 6.555, "youngs_modulus_gpa": 55.399, "mean_coordination": 4.618, "mean_bond_length_angstrom": 2.07, "formation_energy_ev_per_atom": -1.579, "static_dielectric_constant": 24.695, "refractive_index": 2.202, "tauc_gap_ev": 3.802, "bulk_modulus_gpa": 39.539, "shear_modulus_gpa": 21.871, "electronic_dielectric_constant": 4.581, "hse06_gap_between_levels_at_gamma_ev": 3.873, "failures": [], "structure_from_the_learned_potential": {"cubic_cell_side_angstrom": 11.658, "positions_angstrom": {"Bi": [[11.336, 4.385, 8.228], [6.645, 1.755, 9.524], [3.808, 11.034, 10.136], [4.876, 11.25, 1.803], [8.125, 7.295, 6.494], [0.466, 5.506, 11.571], [1.404, 7.831, 9.113], [10.95, 4.005, 4.588]], "O": [[2.898, 6.048, 10.171], [2.312, 7.013, 6.855], [2.697, 3.036, 1.116], [6.648, 2.854, 0.518], [4.529, 1.086, 0.292], [8.155, 11.563, 3.092], [4.886, 1.978, 2.654], [2.151, 6.168, 1.538], [10.073, 4.099, 9.932], [0.725, 4.371, 3.001], [2.039, 9.682, 10.918], [7.281, 7.793, 4.598], [8.307, 9.554, 6.84], [6.776, 5.422, 6.205], [9.268, 4.465, 6.872], [10.395, 0.125, 10.774], [11.55, 7.651, 2.931], [10.574, 10.768, 7.548], [5.085, 4.203, 4.369], [2.802, 2.702, 4.506], [4.32, 9.86, 0.312], [0.095, 6.129, 9.431], [1.435, 0.8, 11.503], [8.471, 1.903, 10.528], [1.393, 2.233, 7.424], [5.822, 6.175, 10.335], [2.013, 9.047, 2.078], [9.568, 2.141, 3.661], [5.072, 4.615, 1.74], [5.096, 7.012, 2.911], [10.605, 1.863, 8.589], [5.933, 10.803, 9.567], [9.286, 3.731, 1.03], [1.508, 11.371, 6.474], [6.852, 3.655, 8.433], [7.476, 5.925, 1.441], [1.021, 0.028, 9.134], [3.57, 9.5, 8.594], [2.341, 0.417, 2.388], [3.961, 0.433, 7.739], [6.751, 8.291, 8.555], [0.148, 5.599, 5.953], [9.933, 7.583, 5.158], [10.137, 6.226, 0.555], [4.528, 3.641, 10.674], [5.706, 10.216, 6.666], [4.596, 6.269, 7.925], [11.595, 10.219, 0.93], [1.174, 3.466, 9.785], [8.557, 10.223, 9.38], [2.424, 6.338, 4.405], [0.96, 7.56, 11.46], [4.737, 7.639, 5.639], [3.487, 3.894, 8.22], [11.033, 1.267, 5.799], [8.237, 7.41, 10.812], [3.658, 0.031, 4.728], [9.709, 5.357, 3.645], [1.245, 10.131, 4.207], [6.804, 9.169, 2.323], [0.033, 8.077, 7.32], [11.136, 11.65, 3.11], [7.312, 3.378, 3.076], [7.4, 0.7, 7.83], [6.828, 11.435, 0.834], [9.877, 9.45, 3.097], [11.306, 9.328, 9.744]], "Ta": [[0.326, 10.846, 10.775], [0.093, 0.608, 7.449], [7.034, 10.513, 8.046], [4.725, 2.925, 0.776], [0.135, 9.649, 2.694], [4.333, 5.232, 9.496]], "Te": [[8.147, 2.375, 1.698], [8.151, 10.323, 1.646], [5.618, 8.446, 3.988], [9.749, 0.39, 4.358], [0.686, 7.377, 5.665], [8.551, 5.431, 11.594], [2.523, 5.038, 2.987], [4.616, 2.324, 4.516], [2.501, 2.407, 8.938], [1.798, 0.329, 4.57], [9.665, 7.287, 3.264], [9.832, 9.228, 8.391], [6.494, 7.983, 10.379], [3.781, 10.425, 6.89], [3.847, 6.043, 6.142], [2.675, 8.246, 0.541], [10.327, 2.181, 10.463], [7.534, 3.774, 6.651], [1.351, 1.727, 1.472], [6.384, 5.181, 3.013]]}}, "structure_relaxed_by_dft": {"cubic_cell_side_angstrom": 11.736, "positions_angstrom": {"Bi": [[11.455, 4.345, 8.259], [6.726, 1.777, 9.583], [3.823, 11.08, 10.265], [4.932, 11.317, 1.788], [8.1, 7.386, 6.536], [0.354, 5.502, 11.542], [1.408, 7.917, 9.186], [11.04, 4.031, 4.639]], "O": [[2.89, 6.147, 10.211], [2.339, 7.021, 6.907], [2.708, 3.008, 1.061], [6.676, 2.851, 0.461], [4.575, 1.106, 0.245], [8.295, 11.734, 3.11], [4.9, 2.031, 2.621], [2.068, 6.253, 1.551], [10.256, 4.124, 10.036], [0.757, 4.376, 3.006], [2.019, 9.727, 11.048], [7.249, 7.915, 4.66], [8.392, 9.641, 6.937], [6.985, 5.374, 6.172], [9.447, 4.289, 6.847], [10.491, 0.15, 10.816], [11.547, 7.721, 3.006], [10.66, 10.84, 7.622], [5.141, 4.272, 4.332], [2.845, 2.787, 4.467], [4.43, 9.934, 0.285], [0.112, 6.166, 9.433], [1.419, 0.769, 11.626], [8.57, 1.968, 10.589], [1.447, 2.214, 7.525], [5.806, 6.28, 10.364], [1.904, 9.058, 2.095], [9.703, 2.211, 3.752], [5.12, 4.639, 1.703], [5.156, 7.069, 2.889], [10.749, 1.885, 8.687], [5.999, 10.973, 9.651], [9.293, 3.8, 0.969], [1.525, 11.423, 6.525], [7.011, 3.65, 8.421], [7.485, 5.965, 1.339], [1.043, 11.714, 9.225], [3.64, 9.53, 8.69], [2.358, 0.438, 2.406], [3.976, 0.388, 7.83], [6.746, 8.412, 8.652], [0.126, 5.672, 6.072], [9.901, 7.605, 5.231], [10.152, 6.267, 0.446], [4.547, 3.725, 10.75], [5.756, 10.289, 6.776], [4.647, 6.26, 7.939], [11.605, 10.304, 0.972], [1.234, 3.476, 9.866], [8.644, 10.265, 9.457], [2.419, 6.3, 4.442], [0.897, 7.593, 11.512], [4.748, 7.588, 5.648], [3.503, 3.922, 8.298], [11.142, 1.266, 5.903], [8.259, 7.413, 10.782], [3.67, 0.001, 4.784], [9.824, 5.403, 3.651], [1.248, 10.195, 4.23], [6.77, 9.418, 2.474], [0.113, 8.221, 7.348], [11.177, 11.706, 3.219], [7.352, 3.412, 3.001], [7.518, 0.697, 7.907], [6.919, 11.584, 0.905], [9.874, 9.496, 3.147], [11.377, 9.399, 9.814]], "Ta": [[0.331, 10.897, 10.886], [0.146, 0.58, 7.547], [7.103, 10.601, 8.15], [4.722, 2.934, 0.765], [0.063, 9.722, 2.742], [4.327, 5.296, 9.565]], "Te": [[8.174, 2.428, 1.609], [8.199, 10.437, 1.739], [5.573, 8.484, 4.021], [9.823, 0.475, 4.457], [0.731, 7.408, 5.746], [8.565, 5.461, 11.592], [2.511, 5.085, 2.969], [4.644, 2.412, 4.476], [2.555, 2.429, 9.026], [1.827, 0.273, 4.628], [9.685, 7.327, 3.342], [9.91, 9.305, 8.435], [6.53, 8.054, 10.463], [3.834, 10.466, 6.998], [3.855, 6.024, 6.195], [2.55, 8.19, 0.598], [10.428, 2.176, 10.547], [7.672, 3.711, 6.639], [1.362, 1.725, 1.499], [6.432, 5.218, 2.953]]}}, "run_times": ["r²SCAN response to a field in our DFT code, 8 runs (96 to 104 atoms): 38 to 47 s each on one H100.", "r²SCAN+rVV10 relaxation in our DFT code, 4 runs (96 to 104 atoms): 95 to 372 s each on 8 vCPUs (AMD EPYC, Intel Xeon).", "r²SCAN+rVV10 force constants in our DFT code, along moves proposed by the learned potential PET-MAD-S 1.6, 4 runs (96 to 104 atoms): 212 to 402 s each on 8 vCPUs (AMD EPYC, Intel Xeon)."]}